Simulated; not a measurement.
{"formula": "Ru2NbGe", "space_group": "I4/mmm", "property": "phonon-limited electrical resistivity", "method": {"name": "An attempt at harmonic phonons and their coupling to the electrons by linear response in r²SCAN, without spin–orbit coupling", "program": "dft", "known_error": "In our tests, several metals that have been made had an imaginary phonon in PBEsol, and of the 48 that didn't, three had one in r²SCAN."}, "values": {"resistivity_300K_microohm_cm": null}, "structure": {"cell": {"a": 4.153, "c": 6.812}, "sites": [["Ru", "4d", 0, 0.5, 0.25], ["Nb", "2a", 0, 0, 0], ["Ge", "2b", 0, 0, 0.5]], "relaxed_in": "r²SCAN", "starting_structure": "a calculated one from the Open Quantum Materials Database"}, "ground_state": {"method": "r²SCAN", "program": "dft", "energy_above_hull_meV_per_atom": 40, "magnetic_order": "none"}, "notes_on_the_results": {"notes": ["No value is given. In r²SCAN it has an imaginary harmonic phonon, of 6.5i meV at q = (0.33, 0.33, 0.67) in the reciprocal axes of the cell that is given. The crystal may distort, or be held by its atoms' own motion, or the functional may be wrong. In that phonon, Ru has 67% of the atoms' mean square displacement, Nb 19% and Ge 13%. That displacement is 75% along c and 25% in the plane of a and b. Of the mean square motion between Ru and its nearest neighbours (Ru, Nb and Ge), 10% is along the bonds and the rest across them."]}, "run_times": {"this_property": ["r²SCAN single point (4 atoms, 144 k-points): 4 s on 4 vCPUs (Intel Xeon).", "r²SCAN relaxation (4 atoms, 9×9×9 k-mesh, 3 steps): 10 s on 4 vCPUs (Intel Xeon).", "r²SCAN relaxation (4 atoms, 3,888 k-points, 3 steps): 8 s on 16 vCPUs (Intel Xeon).", "r²SCAN DFPT electron–phonon coupling with its ground state, Boltzmann resistivity and Eliashberg equations, stopped early after an imaginary phonon (4 atoms, 9×9×9 k-mesh, 3×3×3 q-mesh): 76 s on 16 vCPUs (Intel Xeon).", "Together these used 23 vCPU-minutes."]}}